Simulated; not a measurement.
{"formula": "SnGe3Te4", "space_group": "Pmn2_1", "property": "phonon spectrum", "method": {"name": "harmonic phonons by finite displacements in r²SCAN+rVV10", "program": "Our DFT code for the forces and phonopy 4.13 for the interpolation, with our own scripts for the force constants and sums", "known_error": "In our tests of r²SCAN, 11 of 136 crystals with a measured structure had an imaginary mode, and in 7 crystals whose lowest mode was at 20i to 73i cm⁻¹, VASP's lay within 9 cm⁻¹ of it."}, "notes": ["The force constants are from frozen waves at 8 distinct wavevectors, on a superlattice that is at least 12 Å across.", "The LO–TO splitting is from Born charges and ε∞ found by perturbation theory in our DFT code with r²SCAN.", "The optical frequencies at Γ are without the shift of the longitudinal modes.", "The zone's boundary is listed only where a wave doubles the cell.", "The dispersion's lines are in the reciprocal axes of the conventional cell, and run from Γ up to the wave that doubles the primitive cell. A point with * is interpolated, which is least sure for the lowest branches, and can make a real mode imaginary. At ζ = 0 the longitudinal modes have their shift for that direction.", "A negative frequency is an imaginary one.", "Wavevectors q are in the reciprocal axes of the conventional cell.", "The values leave out spin–orbit coupling.", "The remaining notes are on the crystal's structure and ground state.", "Without spin–orbit coupling, a narrow gap in r²SCAN+rVV10 of a compound of Sb, Te, Hg or Tl can be too wide as well as too narrow."], "caution": "Some of these results are doubtful; see the notes after them.", "values": {"has_imaginary_modes": true, "most_imaginary_frequency_cm-1": -41, "most_imaginary_at": "Γ", "highest_frequency_cm-1": 173, "optical_frequencies_at_gamma_cm-1": [-41, -14, 36, 37, 39, 41, 45, 47, 49, 53, 53, 55, 57, 62, 65, 66, 68, 75, 78, 79, 83, 85, 85, 90, 94, 96, 97, 102, 102, 103, 104, 106, 114, 117, 118, 118, 122, 125, 126, 128, 129, 131, 136, 139, 140], "highest_longitudinal_frequency_at_gamma_cm-1": 157, "frequencies_at_zone_boundary_cm-1": {"q = (0, 0, 1/2)": [-17, -17, 34, 34, 45, 45, 47, 47, 52, 52, 59, 59, 60, 60, 69, 69, 72, 72, 75, 75, 86, 86, 93, 93, 93, 93, 97, 97, 107, 107, 110, 110, 111, 111, 115, 115, 118, 118, 120, 120, 140, 140, 157, 157, 164, 164, 164, 164], "q = (0, 1/2, 0)": [5, 20, 35, 39, 42, 43, 47, 49, 52, 59, 60, 62, 63, 66, 68, 72, 72, 76, 79, 80, 90, 90, 90, 91, 95, 96, 106, 110, 110, 112, 115, 116, 120, 121, 121, 124, 127, 133, 133, 133, 137, 137, 143, 147, 147, 150, 157, 160], "q = (1/2, 0, 0)": [21, 21, 22, 22, 45, 45, 50, 50, 55, 55, 60, 60, 60, 60, 65, 65, 67, 67, 70, 70, 74, 74, 77, 77, 79, 79, 88, 88, 91, 91, 100, 100, 106, 106, 107, 107, 121, 121, 127, 127, 129, 129, 134, 134, 140, 140, 144, 144], "q = (0, 1/2, 1/2)": [24, 24, 49, 49, 62, 62, 64, 64, 65, 65, 68, 68, 76, 76, 77, 77, 81, 81, 87, 87, 97, 97, 100, 100, 102, 102, 112, 112, 113, 113, 118, 118, 125, 125, 129, 129, 140, 140, 143, 143, 153, 153, 163, 163, 168, 168, 172, 172], "q = (1/2, 0, 1/2)": [37, 37, 41, 41, 53, 53, 58, 58, 60, 60, 63, 63, 66, 66, 70, 70, 75, 75, 80, 80, 81, 81, 87, 87, 91, 91, 92, 92, 105, 105, 112, 112, 113, 113, 115, 115, 119, 119, 122, 122, 142, 142, 157, 157, 164, 164, 166, 166], "q = (1/2, 1/2, 0)": [40, 40, 44, 44, 53, 53, 57, 57, 63, 63, 68, 68, 72, 72, 73, 73, 75, 75, 77, 77, 84, 84, 86, 86, 89, 89, 106, 106, 116, 116, 117, 117, 122, 122, 123, 123, 132, 132, 134, 134, 138, 138, 145, 145, 151, 151, 160, 160], "q = (1/2, 1/2, 1/2)": [58, 58, 63, 63, 65, 65, 68, 68, 68, 68, 69, 69, 72, 72, 80, 80, 86, 86, 87, 87, 89, 89, 95, 95, 102, 102, 111, 111, 114, 114, 120, 120, 126, 126, 129, 129, 142, 142, 142, 142, 156, 156, 162, 162, 171, 171, 173, 173]}, "dispersion_cm-1": {"(ζ, 0, 0)": {"ζ = 0": [-14, 0, 0, 0, 36, 36, 37, 39, 42, 45, 47, 49, 53, 55, 57, 62, 65, 66, 69, 71, 76, 78, 79, 83, 85, 90, 94, 96, 97, 101, 102, 103, 104, 106, 114, 117, 118, 118, 122, 125, 126, 128, 129, 131, 134, 136, 140, 140], "ζ = 1/4*": [10, 11, 31, 32, 32, 42, 44, 46, 46, 50, 51, 53, 54, 56, 60, 61, 63, 67, 68, 72, 77, 78, 78, 79, 84, 86, 90, 91, 95, 97, 101, 102, 104, 106, 107, 112, 119, 121, 123, 127, 128, 128, 132, 133, 137, 140, 140, 142], "ζ = 1/2": [21, 21, 22, 22, 45, 45, 50, 50, 55, 55, 60, 60, 60, 60, 65, 65, 67, 67, 70, 70, 74, 74, 77, 77, 79, 79, 88, 88, 91, 91, 100, 100, 106, 106, 107, 107, 121, 121, 127, 127, 129, 129, 134, 134, 140, 140, 144, 144]}, "(0, ζ, 0)": {"ζ = 0": [-41, -14, 0, 0, 0, 36, 37, 39, 41, 45, 49, 51, 53, 53, 55, 57, 62, 65, 66, 69, 75, 79, 79, 85, 85, 90, 94, 94, 96, 97, 101, 102, 103, 106, 113, 114, 118, 118, 121, 123, 126, 128, 129, 131, 136, 139, 140, 149], "ζ = 1/4*": [-27, 8, 21, 28, 41, 42, 42, 46, 48, 50, 51, 57, 59, 61, 61, 67, 70, 72, 75, 76, 78, 81, 86, 89, 91, 93, 95, 100, 104, 110, 111, 111, 116, 116, 118, 118, 121, 126, 127, 131, 132, 134, 135, 137, 139, 141, 147, 153], "ζ = 1/2": [5, 20, 35, 39, 42, 43, 47, 49, 52, 59, 60, 62, 63, 66, 68, 72, 72, 76, 79, 80, 90, 90, 90, 91, 95, 96, 106, 110, 110, 112, 115, 116, 120, 121, 121, 124, 127, 133, 133, 133, 137, 137, 143, 147, 147, 150, 157, 160]}, "(0, 0, ζ)": {"ζ = 0": [-41, -14, 0, 0, 0, 36, 37, 39, 41, 45, 47, 49, 53, 55, 55, 57, 62, 65, 66, 69, 75, 78, 82, 83, 85, 85, 90, 94, 97, 97, 101, 102, 103, 104, 107, 114, 117, 118, 122, 125, 126, 126, 129, 129, 136, 139, 140, 157], "ζ = 1/4*": [-31, -14, 20, 27, 38, 42, 45, 45, 48, 51, 53, 55, 56, 57, 62, 62, 65, 71, 71, 76, 76, 80, 87, 88, 88, 90, 93, 96, 100, 102, 105, 105, 107, 107, 109, 115, 116, 116, 121, 124, 132, 135, 144, 145, 152, 152, 153, 161], "ζ = 1/2": [-17, -17, 34, 34, 45, 45, 47, 47, 52, 52, 59, 59, 60, 60, 69, 69, 72, 72, 75, 75, 86, 86, 93, 93, 93, 93, 97, 97, 107, 107, 110, 110, 111, 111, 115, 115, 118, 118, 120, 120, 140, 140, 157, 157, 164, 164, 164, 164]}}, "density_of_states": {"bin_width_cm-1": 10, "percent_of_modes": [0, 1, 1, 2, 6, 9, 11, 10, 7, 8, 7, 8, 8, 6, 5, 5, 4, 0], "percent_imaginary": 0.4}, "mean_frequency_cm-1": null, "zero_point_energy_meV_per_atom": null, "vibrational_entropy_J_per_K_mol_atoms": null, "isochoric_heat_capacity_J_per_K_mol_atoms": null}, "structure": {"cell": {"a": 12.126, "b": 6.128, "c": 6.145}, "sites": [["Sn", "2a", 0, 0.2387, 0], ["Ge", "2a", 0, 0.7777, 0.4872], ["Ge", "4b", 0.2495, 0.2838, 0.4846], ["Te", "2a", 0, 0.2435, 0.5167], ["Te", "2a", 0, 0.7458, 0.033], ["Te", "4b", 0.2435, 0.7411, 0.5326]], "relaxed_in": "r²SCAN+rVV10", "starting_structure": "a calculated one from the Alexandria database"}, "ground_state": {"method": "r²SCAN+rVV10", "program": "our DFT code", "energy_above_hull_meV_per_atom": 41, "magnetic_order": "none"}, "notes_on_the_results": {"notes": ["There are imaginary modes at 2 of the 8 wavevectors that were calculated. The lowest calculated mode is 41i cm⁻¹ at Γ. It has 66% of its kinetic energy on Ge and 33% on Te, and moves the atoms mostly along a. Ge moves furthest. So the crystal would distort at 0 K, unless zero-point motion prevents it. Heat can make such a structure stable, which harmonic phonons can't show.", "The sums over the modes don't count as values, since they need every mode to be real. With every imaginary mode, which is 0.4% of all, taken as a real one of the same size, the sums over the zone give a mean frequency of 95 cm⁻¹, a zero-point energy of 17.6 meV per atom, and at 298 K an entropy of 47.1 and a heat capacity of 24.5 J/(K·mol of atoms)."]}, "run_times": {"this_property": ["Our DFT code, r²SCAN+rVV10 single point, 122 runs: from 32 s (16 atoms, 128 k-points) to 3.6 min (32 atoms, 64 k-points) on 16 vCPUs, summing to 2.6 h.", "Our DFT code, r²SCAN DFPT permittivity and Born charges with their ground state (16 atoms, 100 k-points, 630-point k-mesh for the density and further k-points of its own for the field's response): 8.0 min on 32 vCPUs (AMD EPYC).", "phonopy, phonon spectrum and thermal properties from given force constants (16 atoms): 2 s on 4 vCPUs (AMD EPYC).", "phonopy, phonon density of states from given force constants (16 atoms): 2 s on 4 vCPUs (AMD EPYC).", "phonopy, phonon dispersion from given force constants (16 atoms): 1 s on 4 vCPUs (AMD EPYC).", "Together these used 46 vCPU-hours."]}}